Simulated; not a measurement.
{"formula": "Cd0.743Zn0.257Se", "space_group": "F-43m", "property": "random alloy", "of": {"alloy": "Cd1-xZnxSe", "x": 0.257}, "method": {"name": "r²SCAN+rVV10 on a special quasirandom cell of 70 atoms, at 0 K and without the entropy of mixing; the gap is HSE06's without spin–orbit coupling, self-consistent on one k-point, plus what a dense mesh adds in the end members, and with degenerate band edges averaged", "program": "The DFT code, and icet 4.0 for the arrangement", "known_error": "In our tests on 14 alloys of tetrahedral semiconductors, the gap (with spin–orbit coupling, where that was calculated) was on average 0.2 eV narrower than the measured one (mostly at low temperature); outside the nitrides the bowing was on average 0.1 eV off, and usually too small; and six alloys' interaction parameters lay on average 0.03 eV from those fitted to phase diagrams, usually above."}, "notes": ["The gap with spin–orbit coupling is HSE06's, less the 0.12 eV that the coupling takes from the end members' gaps in r²SCAN+rVV10, in proportion.", "The distances are means over each shared site's 4 nearest atoms.", "The formation energy is relative to hcp Cd, hcp Zn and trigonal Se.", "Our list of phases has no other structure of this formula, so none was compared."], "structure": {"cell": {"a": 5.978}, "sites": [[{"Cd": 0.743, "Zn": 0.257}, "4a", 0, 0, 0], ["Se", "4c", 0.25, 0.25, 0.25]], "relaxed_in": "r²SCAN+rVV10", "starting_structure": "one between the relaxed CdSe and ZnSe, both begun in the structure of CdSe, which is a calculated one from the Materials Project"}, "values": {"band_gap_eV": 1.7, "band_gap_with_spin_orbit_eV": 1.58, "gap_type": "direct", "valence_top_at": "Γ", "conduction_bottom_at": "Γ", "bowing_at_this_x_eV": 0.38, "end_members_gaps_in_this_structure_eV": {"CdSe": 1.52, "ZnSe": 2.48}, "mixing_energy_meV_per_atom": 8.2, "interaction_parameter_eV_per_shared_site": 0.085, "formation_energy_eV_per_atom": -0.744, "density_g_per_cm3": 5.57, "volume_Å3_per_atom": 26.71, "volume_above_vegards_law_percent": -0.2, "mean_nearest_neighbour_distances_Å": {"Cd–Se": 2.64, "Zn–Se": 2.46}}, "ground_state": {"method": "r²SCAN+rVV10", "program": "dft", "energy_above_hull_meV_per_atom": 8}, "notes_on_the_results": {"notes": ["The structure is the supercell's average, in CdSe's symmetry, and the atoms lie up to 0.26 Å from its sites. A learned potential took the relaxation's first steps, and DFT finished it."]}, "run_times": {"this_property": ["r²SCAN+rVV10 single point, 6 runs (2 atoms): from 4 s (9×9×9 k-mesh) to 6 s (280 k-points) on 4 vCPUs, summing to 30 s.", "r²SCAN+rVV10 relaxation, 2 runs (2 atoms, 4 steps): 5 s (7×7×7 k-mesh) and 6 s (6×6×6 k-mesh) on 4 vCPUs.", "r²SCAN+rVV10 relaxation (70 atoms, 2×2×2 k-mesh, 4 steps): 85 s on 16 vCPUs (AMD EPYC).", "r²SCAN+rVV10 single point with band energies, 6 runs (2 atoms): from 4 s (6×6×6 k-mesh, bands at 45 k-points) to 4 s (35 k-points, bands at 2 k-points) on 4 vCPUs, summing to 24 s.", "r²SCAN+rVV10 single point with band energies (70 atoms, 1 k-point, bands at 1 k-point): 22 s on 16 vCPUs (AMD EPYC).", "The learned potential PET-MAD, first guess at the structure, which DFT may not use (2 atoms): 14 s on 4 vCPUs (AMD EPYC).", "The learned potential PET-MAD, relaxations of the shaken end members, with the choice of their supercell (70 atoms): 42 s on 4 vCPUs (AMD EPYC).", "HSE06 single point with band energies, 4 runs (2 atoms, bands at 2 k-points): from 7 s (35 k-points) to 11 s (7×7×7 k-mesh) on 16 vCPUs (AMD EPYC), summing to 36 s.", "icet and the learned potential PET-MAD, search for a special quasirandom structure, and its relaxation to start DFT from (70 atoms): 36 s on 4 vCPUs (AMD EPYC).", "r²SCAN+rVV10+SOC single point with band energies, 2 runs (2 atoms, 35 k-points, bands at 2 k-points): 7 s each on 4 vCPUs (AMD EPYC).", "HSE06 single point with unfolded bands (70 atoms, 1 k-point, bands at 1 k-point): 17 min on 32 vCPUs (Intel Xeon).", "Together these used 9.9 vCPU-hours.", "Its runs, timed or not, include those on its pure end members."]}}